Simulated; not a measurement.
{"material": "amorphous Ga₂Zn₂O₅ on 4H-SiC", "family": "amorphous insulators on GaN and silicon carbide", "design": {"channel": "4H-SiC", "host": "Zn", "guest": "Ga", "share": 0.5, "nitrogen": 0}, "what": "one cell of amorphous Ga₂Zn₂O₅", "formula": "Ga30Zn30O75", "method": "Quenched from the melt with the learned potential PET-MAD, which also gave the vibrations, and relaxed with its cell in r²SCAN (our DFT code). The gap with vibrations is from one snapshot, so its difference from the gap at rest is noisy. A gap is at Γ. It passes over one filled level for every 20 anions, and up to as many empty ones that are spread over fewer than ten atoms. The optical permittivity is from r²SCAN in VASP.", "check_against_measurements": {"summary": "Barriers for holes were compared with 18 photoemission values from three groups, mostly of simple oxides on GaN. A change of insulator within one group's values was 0.63 eV off, against 1.03 eV for predicting no change, but among the metal oxides alone it was hardly better than predicting no change. Barriers for electrons failed the same check (1.6 eV off, no better than no change), and oxynitrides, the interface's own dipole and the other properties are unchecked.", "properties": {"barrier for holes": {"bar": "missed, with an error in a change of 0.63 eV, where 0.5 was allowed and predicting no change gives 1.03", "least_change_taken_as_resolved": "0.65 eV"}}, "failed": {"barrier for electrons": "an error in a change of 1.63 eV, against a bar of 0.50 and 1.60 for predicting no change"}}, "known_limit": "Against 12 measured cases on GaN and SiC, ten of this method's conduction edges were within about 0.8 eV, as often high as low. MgO's was about 3 eV too low, and that of an oxide of Al and Ti 1.5 eV too high. So a change in the barrier for electrons between insulators was no better than predicting none.", "caveats": ["By our own rule, a cell is partly crystallised if its cations' strongest Bragg peak is over half a perfect crystal's. Glassy ones have 0.15 to 0.4 of it, and some lie between.", "The hybrid's gaps of these glasses can miss those of real films by about 2 eV either way. Silica's is 9.9 eV against a measured 8.9 (Afanas'ev and Stesmans, 2000), and MgO's barriers on GaN are 2.3 eV for holes and 0.1 for electrons, against a measured 1.2 and 2.8 (Supardan and colleagues, 2019)."], "quench_ps": 15.0, "partly_crystallised": false, "density_g_cm3": 5.119, "optical_permittivity_zz": 3.681, "gap_ev": {"r2scan": 1.874, "hse06": 3.104, "dielectric_dependent_pbe0": 4.046, "dielectric_dependent_pbe0_with_vibrations": 3.94}, "cations": {"Ga": {"anions_around": 4.167, "median_bond_angstrom": 1.857}, "Zn": {"anions_around": 4.233, "median_bond_angstrom": 1.992}}, "largest_force_left_ev_angstrom": 0.049, "structure_from_learned_potential": {"lattice_angstrom": [[11.924, 0.0, 0.0], [0.0, 11.924, 0.0], [0.0, 0.0, 11.924]], "sites_fractional": [["O", 0.5463, 0.3107, 0.6857], ["O", 0.8141, 0.9549, 0.9846], ["O", 0.7444, 0.5243, 0.384], ["Zn", 0.9748, 0.6769, 0.2478], ["O", 0.1359, 0.4788, 0.6602], ["Ga", 0.5088, 0.7697, 0.4253], ["Ga", 0.475, 0.5849, 0.6329], ["O", 0.5037, 0.9286, 0.3962], ["O", 0.9267, 0.2851, 0.8329], ["O", 0.5297, 0.7716, 0.0971], ["O", 0.3007, 0.277, 0.7489], ["Ga", 0.7103, 0.0673, 0.9751], ["Ga", 0.4283, 0.3681, 0.2623], ["O", 0.6935, 0.8912, 0.7753], ["Ga", 0.2274, 0.7395, 0.3608], ["Ga", 0.182, 0.8961, 0.9536], ["O", 0.7796, 0.2493, 0.6535], ["Ga", 0.9199, 0.0889, 0.3453], ["O", 0.101, 0.9216, 0.0778], ["Zn", 0.7733, 0.6861, 0.4001], ["Ga", 0.1138, 0.0706, 0.7603], ["O", 0.6732, 0.8029, 0.44], ["Zn", 0.038, 0.0621, 0.1084], ["O", 0.0896, 0.3653, 0.2211], ["O", 0.5903, 0.5005, 0.5674], ["Ga", 0.7969, 0.8404, 0.8812], ["O", 0.2923, 0.4477, 0.9103], ["O", 0.2445, 0.7196, 0.7175], ["Zn", 0.4084, 0.7766, 0.9733], ["O", 0.1427, 0.7445, 0.9419], ["O", 0.9396, 0.1676, 0.0493], ["O", 0.9173, 0.0933, 0.5046], ["Ga", 0.2532, 0.2922, 0.9176], ["O", 0.5389, 0.2783, 0.2075], ["Zn", 0.3832, 0.5082, 0.0282], ["O", 0.9219, 0.7597, 0.1175], ["O", 0.3433, 0.9597, 0.5979], ["Zn", 0.6693, 0.9504, 0.3543], ["Zn", 0.8168, 0.3674, 0.5226], ["Ga", 0.2096, 0.9771, 0.5067], ["Zn", 0.6262, 0.0353, 0.7347], ["Zn", 0.1923, 0.6714, 0.0929], ["Zn", 0.8691, 0.4384, 0.8844], ["O", 0.1361, 0.7196, 0.2351], ["O", 0.1952, 0.8935, 0.364], ["Ga", 0.6391, 0.6638, 0.0591], ["Zn", 0.3582, 0.9517, 0.3112], ["O", 0.3058, 0.2753, 0.2929], ["O", 0.7207, 0.1415, 0.8289], ["O", 0.3389, 0.5136, 0.6085], ["O", 0.6913, 0.1845, 0.0672], ["O", 0.6488, 0.0174, 0.5747], ["O", 0.4512, 0.7247, 0.5667], ["Ga", 0.5989, 0.7441, 0.7957], ["O", 0.6718, 0.7031, 0.6675], ["Zn", 0.4332, 0.6544, 0.2118], ["O", 0.8592, 0.4983, 0.6107], ["Ga", 0.5822, 0.4835, 0.8754], ["O", 0.3903, 0.4929, 0.1895], ["Ga", 0.0176, 0.4442, 0.1097], ["Zn", 0.745, 0.138, 0.5156], ["Zn", 0.3633, 0.8179, 0.6789], ["O", 0.8826, 0.4104, 0.0408], ["O", 0.0587, 0.1661, 0.3415], ["Zn", 0.6733, 0.2395, 0.2934], ["O", 0.9567, 0.0545, 0.733], ["O", 0.929, 0.7227, 0.3951], ["Ga", 0.675, 0.298, 0.768], ["O", 0.487, 0.3986, 0.4065], ["O", 0.7594, 0.0995, 0.3468], ["O", 0.1864, 0.1361, 0.1263], ["Ga", 0.5538, 0.9265, 0.1231], ["Ga", 0.8623, 0.1716, 0.7569], ["O", 0.7302, 0.6157, 0.1673], ["O", 0.5692, 0.327, 0.8994], ["Ga", 0.1624, 0.2322, 0.2396], ["Zn", 0.4529, 0.2442, 0.8145], ["O", 0.1148, 0.3535, 0.9894], ["Zn", 0.7233, 0.5555, 0.6633], ["O", 0.4686, 0.0871, 0.7603], ["Zn", 0.3343, 0.1244, 0.6611], ["O", 0.7942, 0.3382, 0.2447], ["Zn", 0.0909, 0.887, 0.2368], ["O", 0.8779, 0.8462, 0.5876], ["Ga", 0.0213, 0.241, 0.9453], ["Ga", 0.787, 0.4914, 0.2306], ["Ga", 0.2574, 0.3828, 0.6415], ["O", 0.7225, 0.4492, 0.8053], ["O", 0.2827, 0.073, 0.4071], ["O", 0.0669, 0.5761, 0.0435], ["O", 0.4628, 0.8177, 0.8213], ["Zn", 0.138, 0.5041, 0.9008], ["O", 0.9321, 0.7733, 0.8622], ["O", 0.9918, 0.5285, 0.8348], ["O", 0.5525, 0.5409, 0.0115], ["O", 0.6934, 0.7221, 0.9229], ["O", 0.9426, 0.5182, 0.2414], ["Ga", 0.9527, 0.9756, 0.5952], ["Zn", 0.822, 0.27, 0.0998], ["O", 0.0321, 0.6755, 0.6508], ["Ga", 0.5456, 0.3164, 0.5323], ["Zn", 0.3313, 0.0813, 0.0776], ["O", 0.4447, 0.1896, 0.524], ["Ga", 0.9927, 0.7139, 0.9902], ["Zn", 0.7171, 0.8455, 0.5981], ["O", 0.6808, 0.2858, 0.4616], ["Zn", 0.8371, 0.8966, 0.1421], ["O", 0.1594, 0.6713, 0.4767], ["Zn", 0.4486, 0.9795, 0.8763], ["O", 0.1456, 0.9305, 0.808], ["O", 0.372, 0.7653, 0.3219], ["O", 0.5183, 0.5908, 0.7833], ["O", 0.3433, 0.6651, 0.0626], ["O", 0.6876, 0.9222, 0.1971], ["O", 0.968, 0.3379, 0.4821], ["O", 0.4311, 0.0025, 0.1777], ["O", 0.2226, 0.3009, 0.5162], ["O", 0.9501, 0.9786, 0.2409], ["Ga", 0.5918, 0.5164, 0.4111], ["Ga", 0.2085, 0.6153, 0.6133], ["Ga", 0.0053, 0.758, 0.5229], ["O", 0.1644, 0.1045, 0.6165], ["Zn", 0.4879, 0.022, 0.5262], ["Zn", 0.5418, 0.2531, 0.0495], ["O", 0.3774, 0.213, 0.9772], ["Zn", 0.9899, 0.399, 0.3442], ["O", 0.1427, 0.1676, 0.8764], ["O", 0.5717, 0.9964, 0.9829], ["O", 0.5392, 0.6393, 0.3422], ["O", 0.0835, 0.898, 0.5585], ["O", 0.3291, 0.9339, 0.9769], ["Ga", 0.321, 0.2165, 0.4338], ["Zn", 0.0738, 0.2189, 0.5036], ["Ga", 0.9884, 0.5292, 0.6816], ["Zn", 0.0933, 0.7731, 0.7717]]}, "structure_after_r2scan": {"lattice_angstrom": [[11.72, 0.094, -0.288], [0.094, 12.066, 0.292], [-0.288, 0.292, 12.064]], "sites_fractional": [["O", 0.5409, 0.306, 0.6737], ["O", 0.8164, 0.9606, 0.9887], ["O", 0.7414, 0.4917, 0.3969], ["Zn", 0.9704, 0.6719, 0.257], ["O", 0.1331, 0.4821, 0.6497], ["Ga", 0.5074, 0.7715, 0.4331], ["Ga", 0.4745, 0.588, 0.6389], ["O", 0.4915, 0.9298, 0.3918], ["O", 0.9377, 0.2815, 0.8281], ["O", 0.5342, 0.7711, 0.0992], ["O", 0.2958, 0.2949, 0.7628], ["Ga", 0.7103, 0.0743, 0.9741], ["Ga", 0.4328, 0.3646, 0.2675], ["O", 0.6865, 0.8976, 0.781], ["Ga", 0.2297, 0.7355, 0.3637], ["Ga", 0.1751, 0.8999, 0.9469], ["O", 0.7745, 0.2589, 0.6515], ["Ga", 0.9209, 0.0839, 0.339], ["O", 0.0946, 0.9197, 0.0689], ["Zn", 0.7412, 0.6981, 0.3584], ["Ga", 0.1066, 0.0633, 0.7623], ["O", 0.669, 0.8116, 0.4475], ["Zn", 0.0362, 0.0592, 0.1039], ["O", 0.0853, 0.3602, 0.2045], ["O", 0.5929, 0.5152, 0.5767], ["Ga", 0.7952, 0.8489, 0.889], ["O", 0.3074, 0.4698, 0.9236], ["O", 0.2422, 0.7135, 0.7201], ["Zn", 0.4035, 0.7786, 0.9757], ["O", 0.1455, 0.7465, 0.9485], ["O", 0.9481, 0.1804, 0.0491], ["O", 0.9206, 0.0954, 0.4963], ["Ga", 0.2791, 0.3188, 0.9176], ["O", 0.5391, 0.2788, 0.2054], ["Zn", 0.4034, 0.5196, 0.0404], ["O", 0.9196, 0.7572, 0.1187], ["O", 0.3412, 0.9529, 0.5892], ["Zn", 0.6662, 0.9511, 0.3544], ["Zn", 0.8153, 0.376, 0.5183], ["Ga", 0.2095, 0.9671, 0.4904], ["Zn", 0.6262, 0.0429, 0.7315], ["Zn", 0.1957, 0.6682, 0.1025], ["Zn", 0.8813, 0.4329, 0.8741], ["O", 0.1342, 0.7154, 0.2385], ["O", 0.2111, 0.8914, 0.352], ["Ga", 0.6478, 0.6666, 0.0671], ["Zn", 0.3506, 0.9758, 0.3018], ["O", 0.3029, 0.281, 0.2937], ["O", 0.7191, 0.1471, 0.8274], ["O", 0.3377, 0.5196, 0.6075], ["O", 0.6942, 0.1873, 0.0649], ["O", 0.6507, 0.0202, 0.5765], ["O", 0.4521, 0.7305, 0.5739], ["Ga", 0.5995, 0.7457, 0.803], ["O", 0.6826, 0.7108, 0.6858], ["Zn", 0.4467, 0.657, 0.22], ["O", 0.8574, 0.4939, 0.6181], ["Ga", 0.589, 0.4844, 0.881], ["O", 0.4128, 0.4981, 0.1996], ["Ga", 0.9996, 0.4597, 0.118], ["Zn", 0.752, 0.1318, 0.5091], ["Zn", 0.3583, 0.8137, 0.6822], ["O", 0.8763, 0.4198, 0.0321], ["O", 0.0442, 0.1808, 0.3308], ["Zn", 0.679, 0.2358, 0.2885], ["O", 0.9474, 0.0549, 0.7244], ["O", 0.9061, 0.7244, 0.3882], ["Ga", 0.673, 0.3076, 0.7612], ["O", 0.4841, 0.3962, 0.4144], ["O", 0.7584, 0.0913, 0.3389], ["O", 0.1913, 0.1205, 0.1398], ["Ga", 0.5549, 0.9239, 0.1234], ["Ga", 0.8614, 0.1765, 0.755], ["O", 0.7279, 0.6211, 0.195], ["O", 0.5637, 0.3312, 0.8905], ["Ga", 0.1609, 0.228, 0.2313], ["Zn", 0.4534, 0.2423, 0.8029], ["O", 0.1364, 0.344, 0.9687], ["Zn", 0.7291, 0.5659, 0.6659], ["O", 0.4619, 0.0873, 0.7578], ["Zn", 0.3279, 0.1055, 0.6556], ["O", 0.8049, 0.3331, 0.2412], ["Zn", 0.0941, 0.8799, 0.2264], ["O", 0.8763, 0.8534, 0.5811], ["Ga", 0.0402, 0.2317, 0.9411], ["Ga", 0.7845, 0.4856, 0.2513], ["Ga", 0.2577, 0.3888, 0.6399], ["O", 0.7236, 0.449, 0.8059], ["O", 0.2605, 0.0824, 0.4006], ["O", 0.0671, 0.5775, 0.0474], ["O", 0.46, 0.8178, 0.826], ["Zn", 0.1434, 0.5086, 0.9147], ["O", 0.9289, 0.7782, 0.8653], ["O", 0.0005, 0.5308, 0.8326], ["O", 0.5731, 0.5402, 0.0167], ["O", 0.6973, 0.7293, 0.9348], ["O", 0.9403, 0.5148, 0.2485], ["Ga", 0.9552, 0.9774, 0.5923], ["Zn", 0.825, 0.2774, 0.0907], ["O", 0.0244, 0.68, 0.6468], ["Ga", 0.5446, 0.2908, 0.5249], ["Zn", 0.3261, 0.0799, 0.0624], ["O", 0.4395, 0.1743, 0.5193], ["Ga", 0.9953, 0.7223, 0.9963], ["Zn", 0.7166, 0.8465, 0.6035], ["O", 0.676, 0.2684, 0.4531], ["Zn", 0.8394, 0.8958, 0.1459], ["O", 0.1497, 0.6835, 0.4776], ["Zn", 0.451, 0.9759, 0.8751], ["O", 0.1414, 0.9181, 0.7959], ["O", 0.3774, 0.7353, 0.3365], ["O", 0.5206, 0.5957, 0.7889], ["O", 0.3476, 0.6692, 0.073], ["O", 0.6901, 0.9085, 0.2049], ["O", 0.9639, 0.3341, 0.4798], ["O", 0.4309, 0.0002, 0.1708], ["O", 0.2241, 0.3008, 0.5233], ["O", 0.9565, 0.9769, 0.2402], ["Ga", 0.5897, 0.5118, 0.4252], ["Ga", 0.2035, 0.6192, 0.613], ["Ga", 0.9903, 0.7614, 0.5142], ["O", 0.1608, 0.1068, 0.6251], ["Zn", 0.4894, 0.0135, 0.5213], ["Zn", 0.5395, 0.2516, 0.048], ["O", 0.385, 0.2142, 0.9794], ["Zn", 0.9781, 0.3508, 0.327], ["O", 0.137, 0.1247, 0.8926], ["O", 0.5728, 0.0003, 0.986], ["O", 0.5697, 0.6475, 0.3538], ["O", 0.0784, 0.9025, 0.536], ["O", 0.3263, 0.9358, 0.9705], ["Ga", 0.3095, 0.2191, 0.435], ["Zn", 0.069, 0.2181, 0.5179], ["Ga", 0.9899, 0.5326, 0.6812], ["Zn", 0.0883, 0.7641, 0.773]]}, "run_times": ["r²SCAN and HSE06 on the channel's crystal in our DFT code (8 atoms): 8 s on 16 vCPUs (Intel Xeon).", "melt, quench and vibrations of the glass with PET-MAD, 6 runs (135 atoms): 3,164 to 4,138 s each on 4 vCPUs (AMD EPYC).", "r²SCAN relaxation of the glass in our DFT code, 6 runs (135 atoms): 243 to 547 s each on 16 vCPUs (AMD EPYC, Intel Xeon).", "levels of the glass in our DFT code, once with HSE06 and twice with dielectric-dependent PBE0, 6 runs (135 atoms): 527 to 1,126 s each on 16 vCPUs (AMD EPYC, Intel Xeon).", "melt and quench of the insulator on the channel with PET-MAD, 10 runs (306 atoms): 838 to 2,071 s each on 16 vCPUs (AMD EPYC, Intel Xeon).", "r²SCAN relaxation of the stack in our DFT code, 10 runs (402 atoms): 218 to 411 s each on 16 vCPUs (AMD EPYC, Intel Xeon)."]}